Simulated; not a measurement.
{"formula": "Na2MgZrS4", "space_group": "P2/m", "property": "relaxed structure and formation energy", "method": {"name": "r²SCAN", "program": "dft", "known_error": "On compounds other than oxides and halides in our tests, it missed measured formation enthalpies by 0.06 eV per atom and volumes by 1.6% on average. Its competing phases and elements may have used any of our builds. Put on one zero, their energies agreed within 0.13 meV per atom in nine of ten, but about one magnetic run in fifty ended in another state."}, "notes": ["A learned potential took the relaxation's first steps, and DFT finished it. No distortion of lower symmetry was looked for, except any that an order of spins or orbitals brings, so the crystal may be unstable against one.", "The hull is built from a list of measured and predicted phases of these elements, in the same method. Most of those were relaxed by a learned potential and then loosely by DFT, which in a few left the potential's cell as it was.", "In our tests the cohesive energies of 22 transition metals missed by 0.4 eV per atom on average, and a compound carries its elements' errors in proportion.", "A label such as Na1 counts that element's sites, in the structure's order.", "Our list of phases has no other structure of this formula, so none was compared.", "The gap in r²SCAN is typically 20 to 30% too narrow, by our tests."], "values": {"formation_energy_eV_per_atom": -1.696, "energy_above_hull_meV_per_atom": 11, "cohesive_energy_eV_per_atom": 4.37, "band_gap_eV": 1.44, "gap_is_direct": true, "least_direct_gap_eV": 1.44, "density_g_per_cm3": 2.99, "volume_Å3_per_atom": 20.13, "magnetic_order": "none", "dimensions_of_bonding": 3, "is_polar": false, "nearest_neighbours_Å": {"Zr–S": 2.56, "Mg–S": 2.61, "Na–S": 2.81}, "neighbours": {"Na1": "6 S (4 at 2.86 and 2 at 2.89 Å) [NaS₆ octahedron, angles 83 to 97°]", "Na2": "6 S (2 at 2.81 and 4 at 2.86 Å) [NaS₆ octahedron, angles 81 to 99°]", "Mg": "6 S (4 at 2.61 and 2 at 2.64 Å) [MgS₆ octahedron, angles 86 to 94°]", "Zr": "6 S (2 at 2.56 and 4 at 2.60 Å) [ZrS₆ octahedron, angles 87 to 93°]", "S1": "1 Zr at 2.56 Å, 2 Mg at 2.61 Å and 3 Na (2 at 2.86 and 1 at 2.89 Å)", "S2": "2 Zr at 2.60 Å, 1 Mg at 2.64 Å and 3 Na (1 at 2.81 and 2 at 2.86 Å)"}, "shortest_distances_of_other_pairs_Å": {"Na–Na": 3.76, "Mg–Zr": 3.76, "Mg–Mg": 3.77, "Zr–Zr": 3.77, "Na–Mg": 3.93, "Na–Zr": 3.93}, "lowest_mixture_of_other_formulas": [{"formula": "Na2ZrS3", "space_group": "C2/m", "share_of_atoms": 0.75, "formation_energy_eV_per_atom": -1.718, "structure_is_from": "the Materials Project"}, {"formula": "MgS", "space_group": "Fm-3m", "share_of_atoms": 0.25, "formation_energy_eV_per_atom": -1.677, "structure_is_from": "the Materials Project"}], "energy_above_that_mixture_meV_per_atom": 11}, "structure": {"cell": {"a": 6.511, "b": 3.772, "c": 6.908, "beta": 108.27}, "sites": [["Na", "1a", 0, 0, 0], ["Na", "1e", 0.5, 0.5, 0], ["Mg", "1f", 0, 0.5, 0.5], ["Zr", "1g", 0.5, 0, 0.5], ["S", "2m", 0.2439, 0, 0.7147], ["S", "2n", 0.2657, 0.5, 0.2794]], "relaxed_in": "r²SCAN", "before_relaxation": {"source": "a calculated one from the Alexandria database", "space_group": "P2/m", "cell": {"a": 6.543, "b": 3.785, "c": 6.977, "beta": 108.21}, "sites": [["Na", "1a", 0, 0, 0], ["Na", "1e", 0.5, 0.5, 0], ["Mg", "1f", 0, 0.5, 0.5], ["Zr", "1g", 0.5, 0, 0.5], ["S", "2m", 0.243, 0, 0.7134], ["S", "2n", 0.2662, 0.5, 0.2801]]}}, "notes_on_the_results": {"notes": ["Through its 6 S, Na1 shares edges with 6 Na, 4 Mg and 2 Zr, and corners with 6 Zr. Through its 6 S, Na2 shares edges with 6 Na, 2 Mg and 4 Zr, and corners with 6 Mg. Through its 6 S, Mg shares edges with 6 Na, 2 Mg and 4 Zr, and corners with 6 Na. Through its 6 S, Zr shares edges with 6 Na, 4 Mg and 2 Zr, and corners with 6 Na.", "The formation energy is relative to bcc Na, hcp Mg, ω-Zr (lower in r²SCAN than its usual form) and orthorhombic S₈.", "No moments survive from a start with parallel spins.", "The band gap is direct, at Γ."]}, "run_times": {"relaxation_and_ground_state": ["The learned potential PET-MAD, first guess at the structure, which DFT may not use (8 atoms): 16 s on 4 vCPUs (Intel Xeon).", "r²SCAN single point, 2 runs (8 atoms): 5 s (54 k-points, spin-polarised) and 7 s (240 k-points) on 4 vCPUs (AMD EPYC).", "r²SCAN relaxation (8 atoms, 54 k-points, 4 steps): 6 s on 4 vCPUs (AMD EPYC).", "r²SCAN single point with band energies, 2 runs (8 atoms, 54 k-points): 4 s (bands at 15 k-points) and 6 s (bands at 121 k-points) on 4 vCPUs (AMD EPYC).", "Together these used 2.9 vCPU-minutes."]}}